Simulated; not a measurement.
{"formula": "Sr3CaPa2N6", "space_group": "C2/m", "property": "spin–orbit splittings at the band edges", "method": {"name": "r²SCAN with spin–orbit coupling", "program": "our DFT code", "known_error": "In our tests on 11 semiconductors with no atom heavier than tellurium, r²SCAN's split-off energies were typically 5% under the measured ones (in Carrier and Wei, arXiv:cond-mat/0403409), while its gaps are usually too narrow, and its spin splittings have had only one test against measurement (Sakano et al., arXiv:1205.3005)."}, "notes": ["The bands, and so the gap, were made self-consistent with spin–orbit coupling, with no atom moved.", "The crystal has an inversion, which with time reversal keeps every level twofold, so no band's spins are split.", "Coordinates of k are in the reciprocal axes of the conventional cell.", "The remaining notes are on the crystal's structure and ground state.", "Few compounds of Pa have been made, so a missing competing phase is likelier than usual.", "The gap in r²SCAN is typically 20 to 30% too narrow, by our tests.", "With spin–orbit coupling a gap in r²SCAN is usually too narrow, so it needn't be nearer the real one than the gap without."], "values": {"r²SCAN_gap_without_the_coupling_eV": 1.25, "r²SCAN_gap_with_the_coupling_eV": 1.07, "valence_top_at": "zone-boundary point k = (1, 0, 0)", "conduction_bottom_at": "zone-boundary point k = (1, 0, 0)", "valence_spin_splitting_meV": 0, "valence_spin_splitting_coefficient_α_eV_Å": 0, "conduction_spin_splitting_meV": 0, "conduction_spin_splitting_coefficient_α_eV_Å": 0}, "structure": {"cell": {"a": 15.661, "b": 3.642, "c": 7.311, "beta": 104.75}, "sites": [["Sr", "2a", 0, 0, 0], ["Sr", "4i", 0.3384, 0, 0.6659], ["Ca", "2c", 0, 0, 0.5], ["Pa", "4i", 0.3359, 0, 0.1751], ["N", "4i", 0.1675, 0, 0.6204], ["N", "4i", 0.1809, 0, 0.0547], ["N", "4i", 0.4786, 0, 0.2442]], "relaxed_in": "r²SCAN", "starting_structure": "a calculated one from the Alexandria database"}, "ground_state": {"method": "r²SCAN", "program": "our DFT code", "energy_above_hull_meV_per_atom": 29, "magnetic_order": "none"}, "repeats": [{"of": "a study of the band edges with spin–orbit coupling", "report": ["VASP calculated the crystal again in r²SCAN with spin–orbit coupling, self-consistently and with no atom moved. VASP's levels were taken at the k-points of our DFT code's edges. The bands without the coupling are our DFT code's.", "Band gap with the coupling: 1.06 eV, direct, at the zone-boundary point k = (1, 0, 0). Here k is in the reciprocal axes of the conventional cell.", "Without the coupling, neither edge is a threefold level that lies clear of the other bands, so no split-off energy is given.", "The crystal has an inversion, which with time reversal keeps every level twofold, so no band's spins are split."]}], "notes_on_the_results": {"notes": ["Without the coupling, neither edge is a threefold level that lies clear of the other bands, so no split-off energy is given."]}, "run_times": {"this_property": ["Our DFT code, r²SCAN+SOC single point with band energies (12 atoms, 60 k-points, with a search for the band edges over many further k-points): 14 s on 16 vCPUs (Intel Xeon)."]}}